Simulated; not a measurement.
{"material": "amorphous SiO₂/largely crystalline HfO₂ with an oxide layer of 50% Po and 50% Ta", "family": "dipole layers between amorphous silica and largely crystalline hafnia", "design": {"dopant": "Po", "codopant": "Ta", "share": 50}, "added_cations_1e14_per_cm2": {"Po": 3.63, "Ta": 3.63}, "method": "Learned potentials made this structure. NEP89 quenched the two films, and PET-MAD relaxed them, and then, with every mass set to 25 u, melted the middle of the stack at 5000 K, held it at 3200 K for 4.5 ps, cooled it to 1400 K in 9 ps and then to 100 K, and relaxed it. r²SCAN at 500 eV (PAW, Γ point, dipole correction) then relaxed it for up to 12 steps, towards 0.12 eV/Å. Atoms tagged 0 stayed where the potentials put them, and those tagged 2 moved as one body. The undoped stacks' and crystalline oxides' values were calculated beforehand in the DFT code, with the same PAW files. A threshold shift is the vacuum step of a blank, which is the same stack with a layer of HfO₂, less this stack's.", "check_against_measurements": "This method missed its check: for six elements, differences between mean shifts were 0.32 V off, where 0.25 was allowed and predicting no change gives 0.44. That supports a large change's direction, and not its size. The other quantities are unchecked. No measured shift was compared for Po.", "limits": "There is no silicon channel, gate metal or fixed charge, and the layer was put at the interface by hand. The potentials have no explicit long-range electrostatics. PET-MAD's energies favour large dipoles more than r²SCAN's do, so it probably exaggerates differences between layers. The slab's free faces can set its gap. The melt's height is fixed by an assumed volume for each oxide, which the added thickness mostly repeats.", "note": "This is one small glass. Its step scatters from glass to glass by 0.6 to 1.2 V, depending on the layer, so only the mean of many is a prediction. A state's shares are as the DFT code divides it among the atoms, and another division would give other shares.", "zero_of_the_shifts": "The blank only adds HfO₂ to HfO₂, which should shift nothing, yet its vacuum step lies 0.26 ± 0.05 V from that of the stack with no layer, for an unknown cause. So the zero of these shifts is unsure by about that much, and those from the blank were mostly more negative than the measured ones.", "threshold_shift_of_all_cells_V": {"mean": -0.796, "standard_error": 0.076, "cells": 125, "mean_from_the_stack_with_no_layer": -0.512}, "r2SCAN": {"vacuum_step_hafnia_less_silica_eV": 0.428, "slab_gap_eV": 2.558, "highest_filled_state_shares": {"O": 0.95, "Si": 0.0, "Hf": 0.05, "Po": 0.0, "Ta": 0.0}, "lowest_empty_state_shares": {"O": 0.5, "Si": 0.04, "Hf": 0.0, "Po": 0.43, "Ta": 0.02}, "threshold_shift_V": -1.843, "largest_force_left_eV_per_angstrom": 0.108, "dopants": {"Po": {"effective_coordination_number": 3.34, "oxygen_bond_angstrom": 2.054, "share_of_its_oxygens_on_Si": 0.27, "share_of_its_oxygens_on_Hf": 0.27}, "Ta": {"effective_coordination_number": 5.09, "oxygen_bond_angstrom": 1.951, "share_of_its_oxygens_on_Si": 0.11, "share_of_its_oxygens_on_Hf": 0.44}}, "Si_O_Si_bridges": 45, "oxygens_on_one_Si": 6, "O_O_bonds": 0}, "structure_from_the_learned_potentials": {"cell_angstrom": [10.5, 10.5, 30.0], "elements": "O O O O O Si Si O Si Si Si O Si Si O O O Si O Si Si O O Si Si Si O O O O O Si O O O O O O O O Si O O O Si O O O O O O O O Si O O O Si Si O Si Si Si O Si O Si O O O O O Hf O O O Hf O Hf O O O O O O O Hf O O O Hf Hf O O O O Hf O O O O O O Hf Hf O Hf O Hf O O Hf O O Hf Hf O O Hf O Hf O Hf O Hf O Hf O O Hf O Hf O O Hf O O O O O O O Hf Hf O Po Po O O O O O O Ta Po O O O O O O Po O O Ta O O O Ta Ta", "tags": "10101100000011110010110100110001001100111010000101011100101101001011011021122222121211221221222121211111111222211122211221121112221212122121121111111111111111111111111111", "positions_angstrom": [[9.852, 7.256, 10.697], [6.463, 9.793, 5.438], [8.354, 5.959, 12.401], [7.145, 3.904, 5.819], [5.677, 5.872, 12.668], [9.271, 0.735, 9.138], [5.062, 9.721, 6.276], [4.737, 3.018, 6.362], [2.286, 0.317, 6.355], [1.471, 7.931, 7.624], [6.609, 5.971, 8.711], [3.157, 4.156, 8.092], [2.12, 5.831, 11.972], [9.664, 5.834, 11.458], [1.239, 8.185, 9.205], [3.179, 5.063, 12.974], [5.326, 6.929, 8.336], [5.747, 4.28, 6.553], [2.241, 7.373, 12.332], [3.699, 2.698, 7.552], [0.134, 8.634, 10.292], [0.414, 8.601, 13.991], [3.79, 0.089, 5.719], [4.565, 5.553, 13.812], [8.681, 3.822, 6.386], [6.807, 9.943, 8.705], [9.63, 9.798, 9.759], [5.224, 10.102, 12.585], [4.597, 8.189, 6.166], [6.177, 4.528, 8.104], [0.676, 4.201, 8.73], [4.059, 2.06, 10.348], [8.748, 3.639, 8.006], [8.982, 10.395, 5.499], [0.548, 5.384, 12.208], [6.779, 6.103, 10.314], [1.889, 9.407, 7.067], [8.011, 6.479, 7.99], [9.73, 2.113, 9.924], [7.638, 0.825, 9.071], [2.202, 4.254, 9.403], [4.516, 2.015, 8.77], [4.23, 6.855, 14.709], [9.978, 0.842, 7.715], [9.97, 1.032, 6.099], [5.452, 10.163, 7.815], [8.366, 7.775, 5.676], [2.698, 3.014, 10.361], [2.732, 6.909, 7.372], [8.062, 8.622, 15.907], [0.962, 0.732, 5.491], [2.75, 9.711, 13.208], [3.533, 0.655, 10.977], [1.534, 8.742, 12.861], [9.45, 2.54, 5.74], [2.49, 1.681, 7.229], [6.944, 8.13, 12.21], [7.912, 9.303, 6.017], [6.494, 9.598, 11.72], [6.314, 9.348, 10.11], [9.066, 6.73, 6.73], [6.909, 6.539, 11.891], [4.341, 6.862, 7.027], [4.889, 5.607, 6.122], [3.741, 0.304, 12.577], [9.337, 5.275, 6.049], [9.755, 3.635, 9.259], [7.61, 0.276, 11.944], [0.046, 7.358, 7.061], [2.385, 5.542, 10.379], [9.261, 4.606, 10.447], [7.828, 9.237, 7.65], [9.535, 9.333, 23.022], [2.71, 5.471, 16.67], [5.386, 2.521, 16.968], [0.147, 0.583, 22.743], [6.866, 7.583, 24.113], [5.715, 2.333, 24.552], [4.275, 2.331, 23.033], [2.907, 9.325, 24.495], [9.151, 7.6, 18.958], [0.462, 5.834, 24.558], [10.267, 2.656, 17.031], [5.715, 5.836, 24.552], [1.142, 7.632, 18.952], [3.488, 1.619, 13.467], [6.867, 4.084, 24.118], [2.905, 5.828, 24.506], [2.05, 7.949, 16.169], [0.148, 4.082, 22.746], [9.532, 2.334, 23.025], [2.556, 7.565, 20.412], [2.87, 0.582, 22.547], [5.395, 4.081, 22.737], [2.906, 2.324, 24.511], [4.838, 8.78, 16.896], [9.533, 5.834, 23.021], [4.005, 2.327, 20.882], [0.463, 2.331, 24.562], [2.348, 2.938, 15.732], [9.225, 2.315, 20.905], [4.12, 0.586, 18.965], [1.386, 3.9, 18.615], [5.141, 2.352, 19.018], [10.408, 5.969, 19.202], [10.494, 9.478, 17.093], [0.052, 9.392, 19.161], [5.396, 7.58, 22.727], [4.278, 5.829, 23.032], [2.872, 7.569, 22.547], [8.154, 2.337, 24.49], [7.802, 7.6, 20.428], [6.619, 10.471, 18.134], [3.99, 5.863, 20.886], [1.615, 7.579, 24.132], [1.613, 4.078, 24.138], [8.123, 4.083, 22.533], [4.034, 4.05, 19.005], [5.28, 5.799, 19.222], [8.123, 0.587, 22.533], [6.864, 0.584, 24.116], [1.453, 5.74, 20.569], [2.63, 0.585, 20.409], [8.154, 9.334, 24.483], [2.612, 4.045, 20.44], [1.25, 0.612, 18.907], [7.919, 0.527, 20.424], [2.87, 4.071, 22.554], [0.464, 9.331, 24.56], [4.28, 9.33, 23.024], [9.349, 4.111, 19.077], [1.615, 0.579, 24.134], [9.228, 0.619, 18.956], [0.151, 7.584, 22.738], [7.887, 4.054, 20.378], [5.715, 9.333, 24.546], [8.155, 5.837, 24.485], [4.002, 9.2, 20.768], [8.125, 7.581, 22.531], [6.737, 2.213, 20.242], [9.207, 5.881, 20.913], [5.393, 0.583, 22.731], [10.486, 2.27, 19.165], [5.184, 9.195, 18.999], [5.173, 4.406, 14.777], [6.781, 10.099, 16.113], [10.361, 7.944, 15.91], [6.356, 7.523, 18.981], [10.498, 1.626, 14.292], [6.679, 9.442, 20.514], [8.22, 1.151, 15.935], [0.803, 9.35, 11.551], [1.498, 9.358, 20.699], [9.234, 2.612, 15.448], [1.667, 2.772, 13.877], [5.286, 5.843, 17.07], [7.885, 2.757, 13.555], [5.317, 2.566, 11.281], [0.171, 4.133, 14.987], [7.857, 3.985, 15.956], [0.034, 5.755, 17.145], [7.412, 2.332, 11.721], [6.729, 5.734, 20.667], [3.789, 7.382, 18.72], [3.695, 7.221, 16.537], [6.557, 4.198, 18.588], [1.456, 2.373, 20.657], [9.244, 9.34, 20.884], [6.077, 4.165, 16.483], [1.25, 4.318, 16.716]]}, "structure_after_r2SCAN": {"cell_angstrom": [10.5, 10.5, 30.0], "elements": "O O O O O Si Si O Si Si Si O Si Si O O O Si O Si Si O O Si Si Si O O O O O Si O O O O O O O O Si O O O Si O O O O O O O O Si O O O Si Si O Si Si Si O Si O Si O O O O O Hf O O O Hf O Hf O O O O O O O Hf O O O Hf Hf O O O O Hf O O O O O O Hf Hf O Hf O Hf O O Hf O O Hf Hf O O Hf O Hf O Hf O Hf O Hf O O Hf O Hf O O Hf O O O O O O O Hf Hf O Po Po O O O O O O Ta Po O O O O O O Po O O Ta O O O Ta Ta", "tags": "10101100000011110010110100110001001100111010000101011100101101001011011021122222121211221221222121211111111222211122211221121112221212122121121111111111111111111111111111", "positions_angstrom": [[9.81, 7.24, 10.672], [6.463, 9.793, 5.438], [8.327, 5.926, 12.399], [7.145, 3.904, 5.819], [5.628, 5.698, 12.547], [9.275, 0.726, 9.137], [5.062, 9.721, 6.276], [4.737, 3.018, 6.362], [2.286, 0.317, 6.355], [1.471, 7.931, 7.624], [6.609, 5.971, 8.711], [3.157, 4.156, 8.092], [2.081, 5.782, 11.918], [9.622, 5.818, 11.44], [1.218, 8.171, 9.195], [3.106, 4.915, 12.838], [5.326, 6.929, 8.336], [5.747, 4.28, 6.553], [2.21, 7.321, 12.26], [3.699, 2.698, 7.552], [0.105, 8.611, 10.275], [0.262, 8.394, 13.838], [3.79, 0.089, 5.719], [4.5, 5.334, 13.674], [8.681, 3.822, 6.386], [6.807, 9.943, 8.705], [9.604, 9.778, 9.736], [5.115, 10.004, 12.504], [4.597, 8.189, 6.166], [6.177, 4.528, 8.104], [0.676, 4.201, 8.73], [3.99, 1.98, 10.331], [8.748, 3.639, 8.006], [8.982, 10.395, 5.499], [0.51, 5.34, 12.148], [6.8, 6.073, 10.296], [1.889, 9.407, 7.067], [8.011, 6.479, 7.99], [9.737, 2.105, 9.915], [7.636, 0.824, 9.072], [2.195, 4.227, 9.391], [4.516, 2.015, 8.77], [4.155, 6.638, 14.54], [9.978, 0.842, 7.715], [9.97, 1.032, 6.099], [5.452, 10.163, 7.815], [8.366, 7.775, 5.676], [2.643, 2.956, 10.324], [2.732, 6.909, 7.372], [7.888, 8.291, 15.696], [0.962, 0.732, 5.491], [2.662, 9.635, 13.2], [3.471, 0.531, 10.852], [1.456, 8.657, 12.83], [9.45, 2.54, 5.74], [2.49, 1.681, 7.229], [6.842, 8.044, 12.209], [7.912, 9.303, 6.017], [6.42, 9.511, 11.701], [6.315, 9.294, 10.078], [9.066, 6.73, 6.73], [6.866, 6.457, 11.889], [4.341, 6.862, 7.027], [4.889, 5.607, 6.122], [3.629, 0.203, 12.482], [9.337, 5.275, 6.049], [9.757, 3.63, 9.257], [7.516, 0.201, 11.938], [0.046, 7.358, 7.061], [2.37, 5.528, 10.324], [9.221, 4.592, 10.425], [7.828, 9.237, 7.65], [9.21, 8.981, 22.757], [2.46, 5.21, 16.387], [5.17, 2.174, 16.707], [-0.178, 0.231, 22.478], [6.541, 7.23, 23.848], [5.39, 1.981, 24.287], [3.95, 1.979, 22.768], [2.582, 8.972, 24.23], [8.884, 7.259, 18.687], [0.138, 5.481, 24.293], [10.082, 2.326, 16.772], [5.39, 5.484, 24.287], [0.879, 7.289, 18.687], [3.338, 1.572, 13.243], [6.542, 3.732, 23.853], [2.58, 5.476, 24.241], [1.888, 7.701, 15.925], [-0.177, 3.729, 22.481], [9.207, 1.981, 22.76], [2.264, 7.227, 20.161], [2.544, 0.229, 22.282], [5.07, 3.729, 22.471], [2.581, 1.971, 24.246], [4.67, 8.494, 16.662], [9.208, 5.481, 22.756], [3.711, 1.984, 20.601], [0.138, 1.978, 24.297], [2.134, 2.679, 15.495], [8.931, 1.972, 20.63], [3.873, 0.238, 18.704], [1.123, 3.625, 18.373], [4.861, 2.009, 18.77], [10.133, 5.625, 18.959], [10.288, 9.174, 16.875], [-0.213, 9.061, 18.928], [5.071, 7.227, 22.462], [3.953, 5.477, 22.767], [2.548, 7.217, 22.282], [7.829, 1.985, 24.225], [7.532, 7.253, 20.168], [6.44, 10.142, 17.939], [3.686, 5.526, 20.609], [1.29, 7.226, 23.866], [1.288, 3.726, 23.873], [7.798, 3.731, 22.268], [3.766, 3.71, 18.738], [5.009, 5.46, 18.994], [7.798, 0.235, 22.268], [6.538, 0.232, 23.851], [1.156, 5.402, 20.329], [2.358, 0.246, 20.145], [7.829, 8.982, 24.218], [2.336, 3.718, 20.188], [1.006, 0.284, 18.649], [7.638, 0.179, 20.151], [2.545, 3.719, 22.289], [0.139, 8.979, 24.294], [3.955, 8.977, 22.759], [9.079, 3.767, 18.806], [1.29, 0.227, 23.869], [8.986, 0.287, 18.702], [-0.174, 7.232, 22.472], [7.62, 3.704, 20.126], [5.39, 8.981, 24.28], [7.83, 5.485, 24.22], [3.705, 8.854, 20.499], [7.8, 7.229, 22.265], [6.456, 1.865, 19.97], [8.91, 5.532, 20.634], [5.068, 0.231, 22.466], [10.222, 1.931, 18.92], [4.941, 8.873, 18.79], [5.068, 4.119, 14.551], [6.612, 9.756, 15.936], [10.191, 7.633, 15.728], [6.087, 7.181, 18.741], [10.321, 1.382, 13.972], [6.386, 9.098, 20.289], [8.04, 0.804, 15.618], [0.79, 9.334, 11.509], [1.209, 9.023, 20.448], [9.032, 2.303, 15.211], [1.44, 2.578, 13.663], [5.036, 5.503, 16.85], [7.752, 2.694, 13.407], [5.243, 2.457, 11.275], [-0.037, 3.877, 14.744], [7.68, 3.637, 15.825], [-0.206, 5.479, 16.877], [7.294, 2.215, 11.615], [6.441, 5.375, 20.421], [3.534, 7.061, 18.457], [3.515, 6.951, 16.351], [6.296, 3.858, 18.349], [1.171, 2.049, 20.394], [8.942, 8.99, 20.608], [5.888, 3.823, 16.308], [1.027, 4.048, 16.492]]}, "run_times": ["melt and quench of 2 cells with the learned potential PET-MAD, 64 runs (170 atoms): 2,126 to 9,686 s each on 4 vCPUs (AMD EPYC, Intel Xeon).", "r²SCAN relaxation, 126 runs (170 atoms): 477 to 2,727 s each on 16 vCPUs (AMD EPYC, Intel Xeon).", "HSE06 single point, 4 runs (170 atoms): 732 to 1,342 s each on 16 vCPUs (AMD EPYC, Intel Xeon)."]}